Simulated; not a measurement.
{"title": "HCl adding across the Si–N back bond of (*NH)₂(*O)SiF, on α-cristobalite SiO₂(101) with 4.9 single silanols per nm²", "sort": "addition across a back bond", "process": "chemical etching, by neutral molecules or atoms in a vacuum, with no ions, light or solvent", "equation": "(*NH)₂(*O)SiF + HCl(g) → (*NH)(*O)SiClF···*NH₂", "notation": "A star marks an atom that is bound to the rest of the solid, a dot a dangling bond, and (g) one molecule or atom in the gas.", "surface": "α-cristobalite SiO₂(101) with 4.9 single silanols per nm². NH took the place of two of the O atoms that bind the reacting atom to the solid. On the reacting Si atom, F took the place of OH.", "molecules": ["HCl, hydrogen chloride"], "series": [{"series": "A molecule breaks one of a surface atom's bonds (the proton's relay: none; the surface: α-cristobalite SiO₂(101) with 4.9 single silanols per nm²; the site: 1; the bond: to *NH (a back bond); the atom's end groups: F; the atom's bonds to the solid: 3; the atom's replaced neighbours: 2 NH)", "what_changes": "the etchant", "here": "HCl"}, {"series": "A molecule breaks one of a surface atom's bonds (the etchant: HCl; the proton's relay: none; the surface: α-cristobalite SiO₂(101) with 4.9 single silanols per nm²; the site: 1; the atom's end groups: F; the atom's bonds to the solid: 3; the atom's replaced neighbours: 2 NH; the kind of bond: one to the solid)", "what_changes": "the bond", "here": "to *NH (a back bond)"}, {"series": "A molecule breaks one of a surface atom's bonds (the etchant: HCl; the proton's relay: none; the surface: α-cristobalite SiO₂(101) with 4.9 single silanols per nm²; the site: 1; the atom's end groups: F; the atom's bonds to the solid: 3; the kind of bond: one to the solid)", "what_changes": "the atom's replaced neighbours, and where an atom has unlike bonds the one that breaks", "here": "2 NH, bond to *NH (a back bond)"}], "method": {"slab": "The slab was cut from the bulk crystal, with two sheets of tetrahedra. Its lowest layers are held at the bulk's places, and their cut bonds are capped with H. Its top was annealed with the learned potential PET-MAD-S 1.6, and r²SCAN+rVV10 then chose among several forms. For this record DFT relaxed all but the 40 held atoms of the slab's 113 (Si₃₂N₂H₁₇O₆₁F), in a periodic cell of 12.86 by 12.86 Å at 99° (1.63 nm²) that is 25 Å high.", "dft": "Plane-wave PAW DFT, with a cutoff of 570 eV (around which the plane waves fade out), the Γ point alone, Gaussian smearing of 0.01 eV and a dipole correction. Each gas is one molecule in a box, at the same cutoff. Structures were converged on r²SCAN+rVV10's own forces, to 0.03 eV/Å unless a doubt says otherwise, by our optimiser, in which a learned potential only chooses the next point. Each energy is then a single point with a search for lower electronic states, magnetic ones included. The values in HSE06-D3(BJ), rev-vdW-DF2, RPBE and ωB97M-V are such single points on r²SCAN+rVV10's structures, and not those methods' own minima or saddles. RPBE has no dispersion term, so can put a state that dispersion binds, as it does a large adsorbed molecule, far too high.", "search": "Paths were searched with the potential PET-MAD (PET-MAD-S 1.6, learned from r²SCAN without spin), with D3(BJ) added. From 2 choices of reacting atoms it relaxed 177 poses with the bonds half made, tried to climb from 6 of them to saddles, and drove the bonds from 16 other starts, and found 13 paths, repeats included. 5 of the lowest paths were then tried in DFT. The record gives one that runs downhill from the gas if there is one, and otherwise the lowest, preferring those without side reactions. Each saddle has a negative curvature in DFT, and was followed down on both sides. A lower path, or another reaction altogether, may exist. Any barrier between the gas and the path's start wasn't searched for in DFT. Beside those counts, a second search from 25 new starts, with another learned potential, offered DFT two further paths. The lowest product was also sought by a second search, from new starts. Adsorbed forms were then sought again, by 115 relaxations on PET-MAD, this time also keeping those in which a proton passes to a base. DFT relaxed none of the new forms. DFT also relaxed an adsorbed form that an earlier search had met on this surface, for this step or another. That gave the adsorbed complex.", "clusters": "A value “on a cluster” is the slab's in ωB97M-V, plus the named method's less ωB97M-V's on H8ClFN2OSi2, which is cut from each structure around the reacting atoms, with H on its 5 cut bonds. A gas is its own cluster. Those runs are the DFT code's, all-electron and scalar-relativistic, with the functionals in x2c-TZVPPall with added diffuse functions, and with no counterpoise correction. CCSD(T) is on restricted Hartree–Fock orbitals, with a frozen core and frozen natural orbitals, in x2c-TZVPPall, and MP2 adds the step to x2c-QZVPPall with diffuse functions, without extrapolating. Whatever the cluster leaves out, such as most of a molecule's binding by dispersion, stays the hybrid's.", "zero_point_terms": "They are harmonic, from the vibrations of 10 atoms at and around the reacting bonds, with all the others held.", "warnings": "The optimiser's points go through the program's interface for dynamics, which can warn of a trajectory's energy whenever the search jumps to an unrelated structure. A real change of electronic state at a given structure shows against its single point, and is then listed as a doubt."}, "known_errors": ["Where 17 saddles from the same search were set against experiments, mostly for small molecules on silicon and metals, r²SCAN+rVV10's energy from the gas was off by 0.38 eV on average (70% of their mean size), and too low in 16. Against seven measured activation energies of eliminations from silanes, halodisilanes and germanes in the gas, r²SCAN+rVV10 with zero-point terms was off by 0.18 eV on average (8%), and missed our mark on the changes between like reactions (0.28 eV off, or about 100% of their mean size). On those molecules ωB97M-V (7%) and CCSD(T) (5%) met our marks. The highest step of one atom's removal didn't predict the measured activation energies of eight whole etches of Si and SiO₂, and missed our mark. Three of those, all by halogens or their atoms, had a stage for which no path to a stable product was found, and the other five were off by 0.8 eV on average (about 80%).", "In a random 44 steps with a whole barrier, a harder search from another seed moved that by a mean 0.04 eV (3%), and lowered no highest saddle by over 0.05 eV, but in two it found only a barrier 0.3 or 0.5 eV (5 or 48%) higher. Of eight with a partial or stray path, it lowered one by 1.05 eV (75% of those barriers' mean). Of 11 with no barrier, it gave a saddle in one. ", "Energies are electronic ones, extrapolated to no smearing, with no zero-point, thermal or entropy terms and no spin–orbit coupling. They hold for this slab and coverage, and the slab's size wasn't varied for this case.", "A lower adsorbed form may still lie nearby. "], "doubts": ["Some of these results are doubtful; see the notes after them."], "reacting_bonds": {"mechanism_searched": "The reacting Si atom gains Cl, and its N gains H. The learned potential found no product in which those two stay apart, so they may keep a dative bond (···).", "site_and_mechanism": "directly", "bonds_to_form": ["Si81–Cl114", "N78–H115"], "bonds_to_break": ["Cl114–H115"], "bonds_free_to_break_or_stay": ["Si81–N78"]}, "outcome": "One saddle was found on the path.", "values": [{"quantity": "barrier, for a part of the step", "definition": "The energy of the saddle less that of the adsorbed complex. The path itself starts 0.20 eV above the latter, and no barrier between those two was calculated.", "eV": {"r²SCAN+rVV10": 0.64, "CCSD(T) on a cluster": 0.79, "HSE06-D3(BJ)": 0.69, "rev-vdW-DF2": 0.65, "RPBE": 0.88, "ωB97M-V": 0.67}, "agreement": "The slab's 4 methods with dispersion span 0.05 eV, or 8% of r²SCAN+rVV10's value.", "zero_point_term_to_add_eV": {"r²SCAN+rVV10": 0.14}}, {"quantity": "saddle's energy from the gas, for a part of the step", "definition": "The energy of the saddle less that of the reactants apart. It's negative where the saddle lies below the gas's level.", "eV": {"r²SCAN+rVV10": 0.14, "CCSD(T) on a cluster": 0.35, "HSE06-D3(BJ)": 0.19, "rev-vdW-DF2": 0.18, "RPBE": 0.71, "ωB97M-V": 0.23}, "agreement": "The slab's 4 methods with dispersion agree on the sign, and span 0.09 eV, or 64% of r²SCAN+rVV10's value. RPBE, without dispersion, has the same sign as r²SCAN+rVV10.", "zero_point_term_to_add_eV": {"r²SCAN+rVV10": 0.2}}, {"quantity": "reverse barrier, for a part of the step", "definition": "The energy of the saddle less that of the path's end.", "eV": {"r²SCAN+rVV10": 0.21, "CCSD(T) on a cluster": 0.25, "HSE06-D3(BJ)": 0.24, "rev-vdW-DF2": 0.18, "RPBE": 0.2, "ωB97M-V": 0.22}, "agreement": "The slab's 4 methods with dispersion span 0.06 eV, or 29% of r²SCAN+rVV10's value.", "zero_point_term_to_add_eV": {"r²SCAN+rVV10": -0.01}}, {"quantity": "adsorption energy", "definition": "The energy of the adsorbed complex less that of the reactants apart. It's negative where the gas binds, before it reacts. Only places near the reacting sites were searched.", "eV": {"r²SCAN+rVV10": -0.49, "CCSD(T) on a cluster": -0.44, "HSE06-D3(BJ)": -0.5, "rev-vdW-DF2": -0.47, "RPBE": -0.17, "ωB97M-V": -0.44}, "agreement": "The slab's 4 methods with dispersion agree on the sign, and span 0.06 eV, or 12% of r²SCAN+rVV10's value. RPBE, without dispersion, has the same sign as r²SCAN+rVV10.", "zero_point_term_to_add_eV": {"r²SCAN+rVV10": 0.06}}, {"quantity": "reaction energy", "definition": "The energy of the path's end less that of the reactants apart. It's negative where the step releases energy. The product is the minimum in which this path ends, and may not be the lowest.", "eV": {"r²SCAN+rVV10": -0.06, "CCSD(T) on a cluster": 0.1, "HSE06-D3(BJ)": -0.05, "rev-vdW-DF2": 0.0, "RPBE": 0.51, "ωB97M-V": 0.01}, "agreement": "The slab's 4 methods with dispersion lie on both sides of zero, and span 0.07 eV. RPBE, without dispersion, has the opposite sign to r²SCAN+rVV10. CCSD(T) on a cluster has the opposite sign to r²SCAN+rVV10.", "zero_point_term_to_add_eV": {"r²SCAN+rVV10": 0.21}}], "notes": ["Where two minima follow each other on the path, the saddle between them wasn't located. They can differ in conformation or in bonding.", "A separate search over sites and conformers found no product of this equation alone that lies more than 0.05 eV below this path's.", "No rate is given, since the barrier or the vibrations that were calculated don't support one."], "states": {"about": "All of these are r²SCAN+rVV10's, unless a key names another method. An atom's number is its place in the cell, and a bonded neighbour is any atom within about 1.3 times the sum of the covalent radii, which at a saddle can be a mere contact. Energies count from the surface before the step, with any arriving gas far away. An imaginary wavenumber is from DFT's curvature along a direction that the optimiser's model gave, so its size is a lower limit. Stiff vibrations are the harmonic ones above 1300 cm⁻¹, of the atoms around the reacting bonds alone. A slab's gap and edges are those of the whole thin slab at its k-points, surface states and underside included, so they aren't the material's own. Where a molecule has no bound empty level, its LUMO is a state of its box. The dipole is the whole cell's, and is positive where its positive end is on top.", "in_order": [{"state": "the surface before the step", "is": "a minimum", "lengths_Å": {"Si81–N78": 1.7}, "stiff_vibrations_per_cm": [3516, 3544], "bonded_neighbours_Å": {"N78": "H112 1.02, Si81 1.70, Si54 1.70", "Si81": "F113 1.59, O57 1.62, N78 1.70, N85 1.70"}, "bader_charges_e": {"N78": -2.01, "Si81": 3.31}, "gap_eV": {"r²SCAN+rVV10": 5.86, "HSE06-D3(BJ)": 6.77}, "band_edges_from_the_vacuum_eV": {"r²SCAN+rVV10": {"highest_filled": -7.32, "lowest_empty": -1.46}, "HSE06-D3(BJ)": {"highest_filled": -8.08, "lowest_empty": -1.31}}, "dipole_e_Å": 0.06, "angles_deg": {"Si81–N78–Si54": 131}}, {"state": "the arriving gas", "is": "a molecule of HCl", "lengths_Å": {"Cl114–H115": 1.28}, "stiff_vibrations_per_cm": [2973], "bonded_neighbours_Å": {"Cl114": "H115 1.28", "H115": "Cl114 1.28"}, "bader_charges_e": {"Cl114": -0.29, "H115": 0.29}, "homo_lumo_gap_eV": {"r²SCAN+rVV10": 7.77, "HSE06-D3(BJ)": 8.29}}, {"state": "the adsorbed complex", "is": "a minimum off the path, the lowest that was found with the gas whole, which may lie at another site", "energy_eV": -0.49, "lengths_Å": {"Cl114–H115": 1.31, "H115–O97": 1.78, "Cl114–H102": 2.32}, "stiff_vibrations_per_cm": [2518, 3521, 3543], "bonded_neighbours_Å": {"O97": "H101 0.97, Si73 1.64", "H102": "O98 0.97", "Cl114": "H115 1.31", "H115": "Cl114 1.31"}, "bader_charges_e": {"O97": -1.44, "H102": 0.63, "Cl114": -0.41, "H115": 0.4, "sum over the atoms from the gas": -0.01}, "gap_eV": {"r²SCAN+rVV10": 5.82, "HSE06-D3(BJ)": 6.76}, "dipole_e_Å": -0.1}, {"state": "the path's start", "is": "a minimum", "energy_eV": -0.3, "lengths_Å": {"Si81–Cl114": 3.64, "N78–H115": 1.65, "Cl114–H115": 1.38, "Si81–N78": 1.73}}, {"state": "intermediate 1", "is": "a minimum", "energy_eV": -0.38, "lengths_Å": {"Si81–Cl114": 3.67, "N78–H115": 1.12, "Cl114–H115": 1.82, "Si81–N78": 1.79}}, {"state": "the saddle", "is": "a saddle", "energy_eV": 0.14, "lengths_Å": {"Si81–Cl114": 2.8, "N78–H115": 1.02, "Cl114–H115": 2.41, "Si81–N78": 1.85}, "angles_deg": {"H115–Cl114–Si81": 52, "N78–Si81–Cl114": 71, "Cl114–H115–N78": 101, "Si81–N78–H115": 104}, "imaginary_wavenumber_per_cm": 116, "stiff_vibrations_per_cm": [1520, 3312, 3411, 3540], "bonded_neighbours_Å": {"N78": "H115 1.02, H112 1.03, Si54 1.81, Si81 1.85", "Si81": "F113 1.59, O57 1.63, N85 1.69, N78 1.85", "Cl114": "none", "H115": "N78 1.02"}, "bader_charges_e": {"N78": -1.71, "Si81": 3.26, "Cl114": -0.74, "H115": 0.46, "sum over the atoms from the gas": -0.28}, "gap_eV": {"r²SCAN+rVV10": 5.59, "HSE06-D3(BJ)": 6.46}, "dipole_e_Å": -0.57}, {"state": "the path's end", "is": "a minimum", "energy_eV": -0.06, "lengths_Å": {"Si81–Cl114": 2.22, "N78–H115": 1.02, "Cl114–H115": 2.67, "Si81–N78": 1.94}, "stiff_vibrations_per_cm": [1586, 3350, 3457, 3521], "bonded_neighbours_Å": {"N78": "H115 1.02, H112 1.03, Si54 1.79, Si81 1.94", "Si81": "F113 1.64, O57 1.66, N85 1.72, N78 1.94, Cl114 2.22", "Cl114": "Si81 2.22", "H115": "N78 1.02"}, "bader_charges_e": {"N78": -1.66, "Si81": 3.25, "Cl114": -0.78, "H115": 0.43, "sum over the atoms from the gas": -0.35}, "gap_eV": {"r²SCAN+rVV10": 5.83, "HSE06-D3(BJ)": 6.77}, "dipole_e_Å": -0.26}]}, "structures": {"about": "Positions in Å of the reacting groups and the atoms that hold them, with the vacuum along +z. The minima and saddles are r²SCAN+rVV10's. The slab is periodic in its plane, so two bonded atoms may be printed a cell apart.", "the path's start": "Si54 4.64 0.41 11.37; O57 7.33 -1.58 11.58; N78 5.93 0.56 12.54; Si81 7.30 -0.48 12.75; N85 8.67 0.48 12.96; H112 6.26 1.53 12.59; F113 7.10 -1.31 14.09; Cl114 5.03 0.48 15.43; H115 5.39 0.52 14.10", "the saddle": "Si54 4.70 0.43 11.36; O57 7.39 -1.52 11.66; N78 6.31 0.77 12.10; Si81 7.39 -0.48 12.91; N85 8.76 0.50 13.05; H112 6.89 1.13 11.32; F113 7.43 -1.49 14.14; Cl114 5.38 0.31 14.69; H115 6.22 1.52 12.79", "the path's end": "Si54 4.80 0.40 11.36; O57 7.36 -1.63 11.79; N78 6.43 0.71 12.04; Si81 7.43 -0.59 13.08; N85 8.80 0.45 13.07; H112 7.02 0.92 11.23; F113 7.95 -1.70 14.17; Cl114 5.84 -0.15 14.56; H115 6.42 1.56 12.60"}, "notes_on_the_results": {"doubts": ["Cl114–H115 parted between the path's start and intermediate 1, where no saddle was located, so the saddles given are those of other parts of the step."]}, "run_times": ["relaxations with the learned potential PET-MAD and D3(BJ) (113 atoms): 68 s on 8 vCPUs (AMD EPYC).", "r²SCAN+rVV10 relaxation, with the learned potential PET-MAD choosing the steps, 11 runs (113 to 115 atoms): 37 to 445 s each on 16 vCPUs (AMD EPYC, Intel Xeon, Intel Xeon 6975P-C).", "r²SCAN+rVV10 single point, with a search for lower electronic states, 15 runs (113 to 115 atoms): 57 to 189 s each on 16 vCPUs (AMD EPYC, Intel Xeon, Intel Xeon 6975P-C).", "search for the lowest product with the learned potential PET-MAD and D3(BJ), 2 runs (115 atoms): 247 to 430 s each on 16 vCPUs (AMD EPYC, Intel Xeon).", "search for the step's paths with the learned potential PET-MAD and D3(BJ) (115 atoms): 1,863 s on 16 vCPUs (AMD EPYC).", "starts for a second search with the learned potential PET-MAD and D3(BJ) (115 atoms): 167 s on 8 vCPUs (Intel Xeon).", "searches for saddles and their ends with a learned potential, and not DFT (115 atoms): 38 s on one shared H100.", "single points on a second search's paths with the learned potential PET-MAD and D3(BJ) (115 atoms): 234 s on 4 vCPUs (Intel Xeon).", "r²SCAN+rVV10 relaxation of a molecule in the DFT code, with the learned potential PET-MAD choosing the steps (2 atoms): 14 s on 8 vCPUs (AMD EPYC).", "r²SCAN+rVV10 single point of a molecule in the DFT code, with a search for lower electronic states (2 atoms): 14 s on 8 vCPUs (AMD EPYC).", "r²SCAN+rVV10 search for saddles and their ends in the DFT code, with the learned potential PET-MAD choosing the steps (115 atoms): 782 s on 16 vCPUs (AMD EPYC).", "first guesses at the step's saddles with the learned potential PET-MAD and D3(BJ) (115 atoms): 323 s on 16 vCPUs (AMD EPYC).", "relaxations with a learned potential, and not DFT (115 atoms): 59 s on one shared H100.", "checks of the proposed structures with the learned potential PET-MAD and D3(BJ) (115 atoms): 34 s on 8 vCPUs (AMD EPYC).", "rev-vdW-DF2 single point of a molecule in the DFT code, with a search for lower electronic states (2 atoms): 11 s on 8 vCPUs (AMD EPYC).", "RPBE single point of a molecule in the DFT code, with a search for lower electronic states (2 atoms): 6 s on 8 vCPUs (AMD EPYC).", "HSE06-D3(BJ) single point of a molecule in the DFT code, with a search for lower electronic states (2 atoms): 11 s on 8 vCPUs (AMD EPYC).", "ωB97M-V single point of a molecule in the DFT code, with a search for lower electronic states (2 atoms): 27 s on 8 vCPUs (AMD EPYC).", "rev-vdW-DF2 single point, with a search for lower electronic states (113 atoms): 151 s on 16 vCPUs (Intel Xeon).", "RPBE single point, with a search for lower electronic states (113 atoms): 78 s on 16 vCPUs (Intel Xeon Platinum 8488C).", "HSE06-D3(BJ) single point, with a search for lower electronic states (113 atoms): 1,456 s on 16 vCPUs (Intel Xeon).", "ωB97M-V single point, with a search for lower electronic states (113 atoms): 1,235 s on 16 vCPUs (Intel Xeon).", "rev-vdW-DF2 single points on 3 structures in the DFT code, with a search for lower electronic states (115 atoms): 302 s on 16 vCPUs (AMD EPYC 9755).", "RPBE single points on 3 structures in the DFT code, with a search for lower electronic states (115 atoms): 161 s on 16 vCPUs (AMD EPYC 9755).", "HSE06-D3(BJ) single points on 3 structures in the DFT code, with a search for lower electronic states (115 atoms): 47 s on one H100.", "ωB97M-V single points on 3 structures in the DFT code, with a search for lower electronic states (115 atoms): 81 s on one H100.", "r²SCAN+rVV10 force constants by finite differences in the DFT code, 4 runs (113 to 115 atoms): 1,077 to 2,850 s each on 16 vCPUs (AMD EPYC 9755, Intel Xeon).", "r²SCAN+rVV10 force constants by finite differences in the DFT code (2 atoms): 23 s on 8 vCPUs (AMD EPYC).", "search for adsorbed complexes with the learned potential PET-MAD and D3(BJ) (115 atoms): 1,089 s on 16 vCPUs (AMD EPYC).", "single points of a molecule or a capped cluster in HSE06-D3(BJ), ωB97M-V, r²SCAN+rVV10, in a triple-zeta basis, in the DFT code, 5 runs (2 to 15 atoms): 3 to 23 s each on 8 vCPUs (AMD EPYC, AMD EPYC 9755, Intel Xeon).", "CCSD(T) of a molecule or a capped cluster in a triple-zeta basis, with MP2 in a quadruple-zeta one, in the DFT code, 4 runs (13 to 15 atoms): 42 to 82 s each on 16 vCPUs (AMD EPYC, AMD EPYC 9755, Intel Xeon).", "CCSD(T) of a molecule or a capped cluster in a triple-zeta basis, with MP2 in a quadruple-zeta one, in the DFT code (2 atoms): 3 s on 8 vCPUs (AMD EPYC)."]}